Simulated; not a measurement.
{"formula": "SrMn3P2", "space_group": "C2/m", "property": "orbital make-up of the electronic states", "method": {"name": "r²SCAN, with Löwdin's projections of the states", "program": "our DFT code", "known_error": "In our tests on 61 crystals, our DFT code and VASP agreed within 0.05 eV on a centre and 1 point on a share nine times in ten, but another choice of orbitals often changes a share by 10 to 60% of itself, and typically moves a centre by 0.1 eV, or by 0.3 for an early metal's d and 0.7 for a metal's p."}, "notes": ["Our DFT code projects the states on free atoms' orbitals, made orthogonal by Löwdin's method, and our own script averages over energy, so counts and shares are approximate.", "A shell's centre is the mean energy of the middle 80% of its filled states, over all its element's atoms, and its marks are the means around their 10% and 90% points. Its count includes its share of the bonds, so a formally empty shell has one too.", "Energies are from the Fermi level, and states are counted down to −12 eV, or −17 for P 3p. A shell may have gaps between its marks, so its centre is a mean and needn't be a level. Weight in a distant band can pull a mark far out, and the centre too.", "Densities of states are of both spins, and are converged to about 5%, except beside narrow peaks and in dips. Those at the Fermi level are averaged over about 0.1 eV, so beside a steep edge they take in its tail.", "The rest of the states lies in shells that aren't named, such as most elements' outer s, or in no orbital, as between the atoms. Most metals' empty p shells aren't projected on, so their neighbours' counts and shares take in part of that weight.", "The empty d shell of Sr is projected on for the shares, and not for the counts.", "The d shell of Sr is wide enough to take in part of the neighbours' states, so its weight at the Fermi level can be too high.", "The remaining notes are on the crystal's structure and ground state.", "r²SCAN can give a metal moments that are too large, or that the real one lacks, and can choose the wrong order.", "r²SCAN's large moments on Mn made several metals' volumes over 5% too large in our tests."], "structure": {"cell": {"a": 15.38, "b": 3.851, "c": 8.391, "beta": 117.41}, "sites": [["Sr", "4i", 0.1367, 0, 0.0765], ["Mn", "4i", 0.0415, 0, 0.394], ["Mn", "4i", 0.3175, 0, 0.5443], ["Mn", "4i", 0.4057, 0, 0.3406], ["P", "4i", 0.2004, 0, 0.6629], ["P", "4i", 0.4821, 0, 0.7846]], "relaxed_in": "r²SCAN", "starting_structure": "a calculated one from the Alexandria database"}, "values": {"filled_shells": {"Mn 3d": {"electrons_per_atom": 5.7, "centre_eV": -3.08, "lower_mark_eV": -5.0, "upper_mark_eV": -1.0}, "P 3p": {"electrons_per_atom": 4.4, "centre_eV": -4.03, "lower_mark_eV": -5.9, "upper_mark_eV": -1.5}}, "states_at_the_fermi_level_per_eV_per_atom": 0.32, "mean_states_per_eV_per_atom_in_ranges_from_the_fermi_level": {"−1.5 to 0 eV": 0.48, "−0.3 to 0 eV": 0.38, "0 to 0.3 eV": 0.47, "0 to 1.5 eV": 0.73}, "shares_at_the_fermi_level_percent": {"Mn 3d": 69, "Sr 4d": 12, "P 3p": 8, "the rest": 12}, "states_at_the_fermi_level_per_eV_per_atom_of_its_element": {"Sr 4d": 0.22, "Mn 3d": 0.44, "P 3p": 0.072}}, "ground_state": {"method": "r²SCAN", "program": "our DFT code", "energy_above_hull_meV_per_atom": 127, "magnetic_order": "antiferromagnetic"}, "notes_on_the_results": {"notes": ["Within 1.5 eV of the Fermi level the density of states, per eV and atom and averaged over about 0.1 eV, is highest (1.02) at +0.65 eV. Within 1.5 eV of the Fermi level it is lowest (0.26) at −0.85 eV."]}, "run_times": {"this_property": ["Our DFT code, r²SCAN single point with density of states, 2 runs (24 atoms, 135 k-points, 680-point k-mesh for the density of states, spin-polarised): 4.4 min each on 16 vCPUs (AMD EPYC).", "Of these, the runs added for the analysis of the shells (methods run: r²SCAN) used 71 vCPU-minutes.", "Of these, the runs added for the analysis of the Fermi level (methods run: r²SCAN) used 70 vCPU-minutes.", "A calculation may also rest on runs that weren't added for it."]}}